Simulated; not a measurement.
{"formula": "Eu3Al2As4", "space_group": "C2/c", "property": "magnetic ground state among collinear orders", "method": {"name": "r²SCAN+rVV10", "program": "dft", "known_error": "On compounds whose moments are Eu's in our tests, it told rightly whether a magnet has a net moment or is an antiferromagnet in 40 of 65, gave a net moment to 25 of the 51 antiferromagnets, and gave moments to all 6 that have no magnetic order. Its competing phases and elements may have used one too. Put on one zero, their energies agreed within 0.13 meV per atom in nine of ten, but about one magnetic run in fifty ended in another state."}, "notes": ["The moments are spins alone, and a site's is that within a sphere whose radius is about 0.4 of its atom's shortest bond.", "A label such as Eu1 counts that element's sites, in the structure's order.", "The polarisation is averaged over about 0.1 eV.", "r²SCAN can make the volume of a compound of divalent Eu 5% too small."], "caution": "Some of these results are doubtful; see the notes after them.", "values": {"magnetic_order": "ferromagnetic", "kind_of_order_is_decided_in_this_method": true, "net_moment_μB_per_formula_unit": 21.0, "magnetisation_T": 1.08, "site_moments_μB": {"Eu1": 6.8, "Eu2": 6.84, "As1": -0.04, "As2": -0.04}, "spin_polarisation_at_fermi_level_percent": 100, "whole_band_gap_of_the_insulating_spin_eV": 1.52, "list_of_orders": [{"order": "parallel spins", "energy_meV_per_magnetic_atom": 0}, {"order": "spins opposed in none of the Eu1–Eu2 pairs at 3.75 Å, none of the Eu1–Eu1 pairs at 3.90 Å and all of the Eu2–Eu2 pairs at 4.27 Å", "energy_meV_per_magnetic_atom": 8.0}, {"order": "spins opposed in half of the Eu1–Eu2 pairs at 3.75 Å, none of the Eu1–Eu1 pairs at 3.90 Å and all of the Eu2–Eu2 pairs at 4.27 Å", "energy_meV_per_magnetic_atom": 18.2}, {"order": "spins opposed in all of the Eu1–Eu2 pairs at 3.75 Å, none of the Eu1–Eu1 pairs at 3.90 Å and none of the Eu2–Eu2 pairs at 4.27 Å", "energy_meV_per_magnetic_atom": 18.3}]}, "structure": {"cell": {"a": 13.251, "b": 10.296, "c": 6.667, "beta": 90.59}, "sites": [["Eu", "4e", 0, 0.0983, 0.25], ["Eu", "8f", 0.1204, 0.3722, 0.9689], ["Al", "8f", 0.2049, 0.1243, 0.5849], ["As", "8f", 0.1131, 0.3267, 0.4749], ["As", "8f", 0.1569, 0.0857, 0.9339]], "relaxed_in": "r²SCAN+rVV10", "starting_structure": "a calculated one from the Materials Project"}, "ground_state": {"method": "r²SCAN+rVV10", "program": "dft", "energy_above_hull_meV_per_atom": 0}, "notes_on_the_results": {"notes": ["By their coarse meshes of k-points, the list's energies can be several meV off.", "This is the lowest state found from ten collinear starts. The list's distances and energies, per Eu, are from rougher runs with fewer k-points, on the structure relaxed from parallel spins. With the full k-points, and relaxed only where that promised a gain, the best other state lies 7.8 meV per Eu higher. The list leaves out further states, from +18.6 up.", "It is a half-metal, with its gap in the minority spin. r²SCAN puts europium's filled 4f states too high, which often closes a gap, and then makes its magnetic order and spin polarisation unreliable. In that functional the crystal's electrons nearly fill whole bands, so the real one may well be a semiconductor.", "r²SCAN+rVV10 can choose the wrong magnetic order in a metal."]}}